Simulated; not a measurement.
{"what": "The passage of one Sn atom through graphene with a 21.8° tilt boundary of pentagons and heptagons.", "series": ["Metals through graphene with a 21.8° tilt boundary of pentagons and heptagons (the metal changes)", "Sn through openings in graphene (the opening changes)"], "method": "Plane-wave PAW DFT in our DFT code, with a smooth cutoff about 390 eV, Gaussian smearing of 0.05 eV, a dipole correction and a search for lower electronic states at each minimum and top. Structures, and every value that names no other method, are from r²SCAN+rVV10 on a shifted 2×2 k-mesh, at its own lattice constant. The values of HSE06+rVV10, rev-vdW-DF2, RPBE are single points at those structures, and not their own minima or saddles. HSE06's rVV10 has our DFT code's own fitted damping. RPBE has no dispersion. Each value under energies includes the change that r²SCAN+rVV10 gave on a shifted 4×4 k-mesh. The periodic cell is neutral, with one guest, and the sheet free-standing, with no substrate, metal film or field. Energies are static, with no zero-point or thermal terms, and with collinear spin and no spin–orbit coupling.", "search": "The learned potential PET-MAD-S 1.6 proposed the structures: it dropped the atom on up to ten spots of each face (or of one, where they're alike) and put it at 16 random places in the sheet, all within 2.3 Å of the defect's middle, and relaxed 10 ways through, of which 1 had its minima relaxed in DFT. The minima and tops given here were then relaxed in r²SCAN+rVV10, with every atom free and the cell fixed, the tops by a climbing elastic band. The atom was also dropped into the widest channel in r²SCAN+rVV10 itself. The path is the lowest over all those hops, which may be joined through copies by symmetry. Hops that looked far lower than the highest weren't climbed. No path was tried on which the atom stays behind in place of one of the sheet's, so a lower route may exist. The landings and the path were chosen on the coarser k-mesh. In choosing the deepest minimum, one more within 0.15 eV of the lowest was also compared on the finer one.", "lab_check": "The barriers are unchecked, as we found no measured one for a metal's passage through a known opening. Against related measurements, mostly on supported sheets or bulk crystals, r²SCAN+rVV10 missed two of our marks. Taking a top under the free atom's energy plus 0.3 eV as passable, it gave 4 of 5 reported outcomes (3 of them inferred with DFT's help), but not the only one that was blocked, Au at bilayer silica. For K on graphene it gave a binding 46% (0.46 eV) stronger, and a height just over 7% lower, than those on graphite, against marks of 25% and 7%. It met our marks on 6 bond lengths in graphene's holes (1.2% off on average; 4 are EXAFS fits of N-doped carbon powders) and on adatoms' sites and magnetism (5 of 6 right, but not Co's site).", "known_errors": "The search can miss a lower path or minimum. A second one, with other random starts and twice the effort, moved 5 of 58 random cases' barriers by over 0.1 eV: one down by 0.4 eV (53%), and four up by 8 to 14%. Another learned potential led DFT to a barrier over 0.1 eV lower in 2 of 27 (by 4 to 5%), and to such a deeper minimum in 1 of 28 (by 7% of its binding). Cells about twice as large moved 10 barriers by 0.05 eV on average (1.5% of their mean, but 45% of the smallest), and their binding energies by up to 7%, though the cases that depend most on the k-mesh weren't among them. In 4 cases VASP, on the same structures, differed by up to 0.02 eV in the barrier (at most 8%) and up to 0.13 eV in the binding energy (29% of that one).", "definitions": "A minimum counts if the guest has pulled none of the sheet's atoms from its place and lies within 3.1 Å of the defect's axis, or else only where no other was found. A landing is the lowest such one that an atom dropped from that side relaxed into, which can lie within the sheet, or at which the proposed paths stopped at over 0.5 Å from the middle on that side, if the way from there has the same top. A barrier is the path's top over that landing, so it leaves out the energy to get away again afterwards. The binding energy is the free atom's and the empty sheet's, less that of the deepest minimum that counts, which needn't lie on the path. A height is over the sheet's middle plane, as that lies about the atom. The solid metal is β-Sn.", "empty_sheet": {"cell": "C96", "unstrained_lattice_constant_A": 2.455, "faces_are_alike": true, "widest_straight_channel_radius_to_the_nuclei_A": 1.54, "buckling_A": 0.11, "cell_moment_muB": {"r²SCAN+rVV10": 0.0, "HSE06+rVV10": 0.0, "rev-vdW-DF2": 0.0, "RPBE": 0.0}, "work_function_of_the_upper_face_eV": 4.41, "about": "The cell holds two opposed boundaries, 9.7 Å apart, and its sides were relaxed before the guest came."}, "free_atom_moment_muB": {"r²SCAN+rVV10": 2.0, "HSE06+rVV10": 2.0, "rev-vdW-DF2": 2.0, "RPBE": 2.0}, "energies": {"barrier_from_above_eV": {"r²SCAN+rVV10": 7.68, "HSE06+rVV10": 8.03, "rev-vdW-DF2": 7.61, "RPBE": 7.33}, "binding_energy_eV": {"r²SCAN+rVV10": 0.88, "HSE06+rVV10": 0.91, "rev-vdW-DF2": 0.97, "RPBE": 0.42}, "top_over_the_free_atom_eV": {"r²SCAN+rVV10": 6.8, "HSE06+rVV10": 7.12, "rev-vdW-DF2": 6.64, "RPBE": 6.91}, "deepest_minimum_over_the_solid_metal_eV": {"r²SCAN+rVV10": 2.51}, "top_over_the_solid_metal_eV": {"r²SCAN+rVV10": 10.19}, "deepest_minimum_over_an_adatom_on_the_perfect_sheet_eV": {"r²SCAN+rVV10": -0.42, "HSE06+rVV10": -0.45, "rev-vdW-DF2": -0.5, "RPBE": -0.45}, "top_over_an_adatom_on_the_perfect_sheet_eV": {"r²SCAN+rVV10": 7.26, "HSE06+rVV10": 7.57, "rev-vdW-DF2": 7.11, "RPBE": 6.88}}, "agreement": {"barrier_from_above": "The 4 functionals span 0.70 eV (9% of r²SCAN+rVV10's value), and agree on the sign.", "binding_energy": "The 4 functionals span 0.55 eV (62% of r²SCAN+rVV10's value), and agree on the sign.", "top_over_the_free_atom": "The 4 functionals span 0.48 eV (7% of r²SCAN+rVV10's value), and agree on the sign."}, "rates": {"about": "log₁₀ of the passages a second of an atom at the upper landing, by Arrhenius's law with an assumed, and not calculated, attempt frequency of 10¹³ per second. It leaves out getting away on the far side, and the atom's leaving by easier ways.", "at_100_C": {"r²SCAN+rVV10": -90.7, "HSE06+rVV10": -95.5, "rev-vdW-DF2": -89.8, "RPBE": -86.0, "spread_in_decades": 9.5}, "at_400_C": {"r²SCAN+rVV10": -44.5, "HSE06+rVV10": -47.1, "rev-vdW-DF2": -44.0, "RPBE": -41.9, "spread_in_decades": 5.2}}, "landing_from_above": {"height_A": 2.45, "nearest_neighbours_A": {"C": [2.47, 2.47]}, "guest_hirshfeld_moment_muB": 0.94, "guest_bader_charge_e": 0.5, "largest_move_of_a_sheet_atom_A": 0.35, "cell_moment_muB": {"r²SCAN+rVV10": 1.92, "HSE06+rVV10": 1.99, "rev-vdW-DF2": 1.48, "RPBE": 1.63}, "about_the_moments": "On the finer k-mesh r²SCAN+rVV10 gives the cell 1.42 μB, so these moments, and the splitting of any levels, come partly from the coarser one.", "work_function_of_the_upper_face_eV": 4.06}, "top_of_the_path": {"height_A": -0.02, "nearest_neighbours_A": {"C": [1.95, 1.99, 2.12, 2.25]}, "guest_hirshfeld_moment_muB": 0.04, "guest_bader_charge_e": 1.62, "sheet_bonds_opened": ["C–C from 1.49 to 3.47 Å", "C–C from 1.40 to 3.20 Å"], "largest_move_of_a_sheet_atom_A": 2.78, "cell_moment_muB": {"r²SCAN+rVV10": 1.0, "HSE06+rVV10": 1.0, "rev-vdW-DF2": 1.0, "RPBE": 1.0}, "about_the_moments": "On the finer k-mesh r²SCAN+rVV10 gives the cell 1.23 μB, so these moments, and the splitting of any levels, come partly from the coarser one.", "work_function_of_the_upper_face_eV": 4.56, "energy_of_bending_the_sheet_alone_eV": 12.11}, "path": {"about": "From above to below, in r²SCAN+rVV10, without the finer mesh. Energies count from the landing from above, and the images' include the smearing's entropy.", "steps": [{"minimum_eV": 0.0, "height_A": 2.45, "nearest_neighbours_A": {"C": [2.47, 2.47]}}, {"hop": "climbed", "top_eV": 7.61, "images_height_A": [2.45, 2.32, 2.29, 1.8, -0.02, -1.93, -2.34, -2.5, -2.45], "images_eV": [0.0, 0.02, 0.32, 3.76, 7.62, 4.1, 0.48, 0.27, 0.0], "images_cell_moment_muB": [1.9, 1.0, 1.0, 1.0, 1.0, 0.0, 0.1, 1.9, 1.9]}, {"minimum_eV": 0.0, "height_A": -2.45, "nearest_neighbours_A": {"C": [2.47, 2.47]}}], "crosses_this_far_from_the_axis_A": 1.2}, "structures": {"about": "Cartesian positions in Å, from r²SCAN+rVV10, of the guest and of 24 of the sheet's atoms about its way.", "cell": [[13.051, 0.0, 0.0], [0.0, 19.346, 0.0], [0.0, 0.0, 14.0]], "empty": ["C -3.27 2.38 0.04", "C -2.78 1.10 0.05", "C -1.43 0.72 0.05", "C 0.95 1.38 0.04", "C -0.44 1.71 0.04", "C 1.84 2.52 0.03", "C -0.92 3.08 0.02", "C 3.74 -1.10 0.05", "C 3.26 2.38 0.04", "C 3.26 -2.38 0.04", "C -2.31 -3.41 0.02", "C 2.89 0.00 0.06", "C 1.50 0.00 0.05", "C 3.74 1.10 0.05", "C 1.84 -2.52 0.03", "C -0.44 -1.71 0.04", "C 0.95 -1.38 0.04", "C -0.92 -3.08 0.02", "C 0.00 -4.16 0.01", "C 1.38 -3.87 0.01", "C -1.43 -0.72 0.05", "C -3.64 0.00 0.06", "C -2.78 -1.10 0.05", "C -3.27 -2.38 0.04"], "landing_from_above": ["Sn -1.47 0.00 2.76", "C -3.28 2.38 0.21", "C -2.80 1.11 0.35", "C -1.43 0.73 0.40", "C 0.95 1.39 0.17", "C -0.43 1.73 0.23", "C 1.84 2.53 0.11", "C -0.91 3.09 0.14", "C 3.74 -1.11 0.17", "C 3.26 2.38 0.12", "C 3.26 -2.38 0.11", "C -2.32 -3.41 0.12", "C 2.88 0.00 0.19", "C 1.50 0.00 0.19", "C 3.74 1.11 0.18", "C 1.84 -2.53 0.11", "C -0.43 -1.73 0.23", "C 0.95 -1.39 0.17", "C -0.91 -3.09 0.13", "C 0.00 -4.16 0.04", "C 1.38 -3.87 0.04", "C -1.43 -0.73 0.40", "C -3.65 0.00 0.33", "C -2.80 -1.11 0.35", "C -3.28 -2.38 0.20"], "top_of_the_path": ["Sn 0.31 -1.13 -1.04", "C -3.29 2.41 0.14", "C -2.82 1.14 -0.03", "C -1.46 0.81 -0.12", "C 0.96 1.60 -0.19", "C -0.45 1.82 -0.03", "C 1.87 2.67 0.02", "C -0.93 3.16 0.20", "C 3.68 -1.08 -0.87", "C 3.27 2.44 -0.06", "C 3.25 -2.42 -1.00", "C -2.33 -3.51 -0.90", "C 2.89 0.13 -0.68", "C 1.54 0.38 -0.61", "C 3.75 1.17 -0.35", "C 1.91 -2.89 -1.39", "C -0.31 -2.78 -2.44", "C 1.03 -2.48 -2.51", "C -0.95 -3.49 -1.37", "C 0.01 -4.41 -0.82", "C 1.41 -4.12 -0.84", "C -1.45 -0.57 -0.43", "C -3.63 0.02 -0.27", "C -2.76 -1.07 -0.54", "C -3.23 -2.37 -0.74"]}, "run_times": ["relaxation with r²SCAN+rVV10 in our DFT code (2 atoms): 4 s on 8 vCPUs (AMD EPYC).", "starting structures, relaxed by the learned potential PET-MAD-S 1.6 (96 atoms): 95 s on 4 vCPUs (AMD EPYC).", "relaxation with r²SCAN+rVV10 in our DFT code (96 atoms): 37 s on 16 vCPUs (AMD EPYC).", "r²SCAN+rVV10 relaxations in our DFT code, with searches for lower electronic states, 8 runs (96 to 97 atoms): 43 to 529 s each on 16 vCPUs (AMD EPYC).", "a search for resting places and paths, by the learned potential PET-MAD-S 1.6 (97 atoms): 808 s on 8 vCPUs (AMD EPYC).", "r²SCAN+rVV10 climbing elastic band in our DFT code, with a search for lower electronic states at its top (97 atoms): 2,527 s on 16 vCPUs (AMD EPYC).", "single points in our DFT code, with searches for lower electronic states, by r²SCAN+rVV10, rev-vdW-DF2, RPBE, 5 runs (1 to 97 atoms): 168 to 568 s each on 16 vCPUs (AMD EPYC, AMD EPYC 9755).", "HSE06+rVV10 single point in our DFT code, started from r²SCAN+rVV10's, with searches for lower electronic states, 3 runs (96 to 97 atoms): 28 to 37 s each on one H200.", "single points in our DFT code, with searches for lower electronic states, by r²SCAN+rVV10 (96 atoms): 329 s on 16 vCPUs (AMD EPYC).", "HSE06+rVV10 single point in our DFT code, started from r²SCAN+rVV10's, with searches for lower electronic states (1 atoms): 22 s on one H100.", "r²SCAN+rVV10 relaxation of the solid metal in our DFT code (2 atoms): 16 s on 8 vCPUs (AMD EPYC)."]}